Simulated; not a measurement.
{"material": "amorphous Ca₀.₇Si₀.₃O₁.₃ on InP", "family": "amorphous insulators on silicon, germanium and other cubic channels", "design": {"channel": "InP", "host": "Ca", "guest": "Si", "share": 0.3, "nitrogen": 0}, "what": "one cell of amorphous Ca₀.₇Si₀.₃O₁.₃", "formula": "Ca35O65Si15", "method": "Quenched from the melt with the learned potential PET-MAD, which also gave the vibrations, and relaxed with its cell in r²SCAN (our DFT code). The gap with vibrations is from one snapshot, so its difference from the gap at rest is noisy. A gap is at Γ. It passes over one filled level for every 20 anions, and up to as many empty ones that are spread over fewer than ten atoms. Our DFT code is version 0.2.0, and VASP is version 6.6.1, in our patched build r10. PET-MAD gives forces in two ways, as the gradient of its energy and by a quicker direct prediction, which needn't agree with it. This cell was quenched with the gradient, and the glasses in the method's own check against measurements with the direct forces. The optical permittivity is from r²SCAN in VASP.", "check_against_measurements": {"summary": "This method failed its check, against internal photoemission from one group on 12 channels and photoemission from seven groups on silicon. Between channels, a change in the insulator's conduction edge over the channel's valence edge was 0.68 eV off (root mean square), where 0.5 was allowed and predicting no change gives 0.70. A change of insulator was 0.69 eV off for electrons, against 0.64, and 0.87 for holes, against 0.92. Without silica, both were about twice as far off as predicting no change. Against internal photoemission, the conduction edges of insulators other than silica lay 0.5 eV too low on silicon, on average, and 0.5 eV too high on germanium. Barriers for holes were 0.7 eV too high on average, and Al₂O₃'s and HfO₂'s on silicon 0.9 to 2.3 eV too high. Nine of the alloy channels weren't compared, SiGe among them. The channel's gap, which the barrier for electrons subtracts, is unchecked, as are the density, the permittivity and the bonds.", "properties": {}}, "caveats": ["By our own rule, a cell is partly crystallised if its cations' strongest Bragg peak is over half a perfect crystal's. Glassy ones have 0.15 to 0.4 of it, and some lie between.", "The hybrid's gaps of these glasses can miss those of real films by about 2 eV either way. Silica's is 9.9 eV against a measured 8.9 (Afanas'ev and Stesmans, 2000)."], "quench_ps": 14.4, "partly_crystallised": false, "density_g_cm3": 2.91, "optical_permittivity_zz": 2.863, "gap_ev": {"r2scan": 4.442, "hse06": 5.463, "dielectric_dependent_pbe0": 7.107, "dielectric_dependent_pbe0_with_vibrations": 6.72}, "cations": {"Ca": {"anions_around": 6.114, "median_bond_angstrom": 2.39}, "Si": {"anions_around": 4.0, "median_bond_angstrom": 1.631}}, "largest_force_left_ev_angstrom": 0.011, "structure_from_learned_potential": {"lattice_angstrom": [[11.806, 0.0, 0.0], [0.0, 11.806, 0.0], [0.0, 0.0, 11.806]], "sites_fractional": [["O", 0.1855, 0.7712, 0.7212], ["Ca", 0.1221, 0.3465, 0.7474], ["O", 0.8294, 0.036, 0.3851], ["O", 0.9456, 0.3562, 0.6614], ["Ca", 0.778, 0.4161, 0.0886], ["O", 0.9237, 0.2253, 0.4794], ["Si", 0.9888, 0.2528, 0.9968], ["Si", 0.8706, 0.8114, 0.8081], ["Ca", 0.0596, 0.877, 0.3198], ["Si", 0.5459, 0.0755, 0.9096], ["O", 0.5398, 0.1341, 0.0378], ["Ca", 0.5229, 0.7542, 0.2578], ["O", 0.0076, 0.2725, 0.1322], ["Ca", 0.0255, 0.0709, 0.8115], ["O", 0.6157, 0.1497, 0.8177], ["Si", 0.3543, 0.3392, 0.6572], ["Ca", 0.5602, 0.4619, 0.8581], ["Ca", 0.4714, 0.1359, 0.6794], ["O", 0.8724, 0.8303, 0.4181], ["Si", 0.3708, 0.6925, 0.9893], ["O", 0.397, 0.8428, 0.3845], ["O", 0.556, 0.3089, 0.1815], ["Si", 0.3921, 0.9586, 0.3092], ["O", 0.487, 0.347, 0.6942], ["O", 0.8014, 0.6077, 0.0557], ["Ca", 0.2613, 0.8234, 0.5336], ["O", 0.3449, 0.9928, 0.6129], ["O", 0.083, 0.4753, 0.3708], ["Ca", 0.1556, 0.3642, 0.2271], ["O", 0.4581, 0.5662, 0.4913], ["O", 0.6131, 0.729, 0.5346], ["Ca", 0.4169, 0.4745, 0.1298], ["O", 0.5529, 0.5821, 0.6954], ["O", 0.1198, 0.8352, 0.1154], ["O", 0.4156, 0.0633, 0.8672], ["O", 0.2137, 0.4727, 0.0728], ["O", 0.9087, 0.3571, 0.9526], ["Ca", 0.925, 0.7328, 0.1191], ["Si", 0.1857, 0.0994, 0.2413], ["O", 0.9231, 0.1321, 0.9688], ["Si", 0.509, 0.653, 0.5859], ["Ca", 0.7772, 0.2888, 0.8239], ["Ca", 0.185, 0.6682, 0.173], ["O", 0.668, 0.8958, 0.3201], ["Ca", 0.637, 0.9736, 0.1319], ["Ca", 0.2848, 0.9411, 0.0654], ["Si", 0.6606, 0.2711, 0.2717], ["O", 0.6857, 0.6406, 0.2507], ["O", 0.2774, 0.4541, 0.6546], ["O", 0.9167, 0.8423, 0.9357], ["O", 0.615, 0.9601, 0.9295], ["Ca", 0.9013, 0.1806, 0.2814], ["O", 0.383, 0.8207, 0.9429], ["O", 0.0441, 0.6112, 0.0262], ["Ca", 0.2176, 0.1095, 0.5275], ["Ca", 0.9314, 0.9992, 0.54], ["O", 0.4114, 0.7418, 0.6322], ["O", 0.4461, 0.6126, 0.9096], ["O", 0.6615, 0.3139, 0.9806], ["O", 0.8642, 0.9029, 0.2023], ["Ca", 0.3018, 0.6203, 0.7504], ["Ca", 0.2883, 0.2041, 0.9391], ["O", 0.7355, 0.8022, 0.7875], ["Ca", 0.5813, 0.7765, 0.8948], ["Ca", 0.7264, 0.0078, 0.7434], ["O", 0.293, 0.2479, 0.7413], ["O", 0.1667, 0.6657, 0.4596], ["O", 0.1229, 0.5023, 0.8499], ["O", 0.3296, 0.4217, 0.2874], ["Si", 0.1517, 0.5431, 0.9746], ["O", 0.0686, 0.1659, 0.642], ["Si", 0.0547, 0.608, 0.3995], ["O", 0.6249, 0.7587, 0.078], ["Ca", 0.5773, 0.4171, 0.5314], ["Ca", 0.5066, 0.8942, 0.5402], ["O", 0.6941, 0.1433, 0.2351], ["Si", 0.5503, 0.273, 0.0446], ["Si", 0.8056, 0.9119, 0.3288], ["O", 0.2406, 0.127, 0.119], ["O", 0.7381, 0.5042, 0.5221], ["Ca", 0.7433, 0.607, 0.6823], ["O", 0.7755, 0.3455, 0.2677], ["Ca", 0.998, 0.9834, 0.0667], ["Ca", 0.2834, 0.4945, 0.4556], ["O", 0.9192, 0.9098, 0.7197], ["Ca", 0.1027, 0.7881, 0.9005], ["O", 0.3542, 0.2859, 0.5281], ["Ca", 0.8952, 0.4225, 0.4749], ["O", 0.6137, 0.0312, 0.5991], ["O", 0.9498, 0.6126, 0.4886], ["O", 0.0549, 0.0574, 0.2403], ["O", 0.5998, 0.5274, 0.075], ["Ca", 0.7596, 0.6659, 0.4206], ["O", 0.4496, 0.9307, 0.1874], ["O", 0.9265, 0.691, 0.7673], ["Ca", 0.3039, 0.9219, 0.785], ["O", 0.2079, 0.1969, 0.3344], ["O", 0.0999, 0.9266, 0.5019], ["O", 0.1006, 0.2447, 0.913], ["O", 0.7453, 0.4774, 0.8149], ["Si", 0.9453, 0.2271, 0.615], ["O", 0.4488, 0.0631, 0.3755], ["O", 0.857, 0.1478, 0.6887], ["Ca", 0.4012, 0.2546, 0.3431], ["O", 0.0293, 0.6798, 0.2836], ["O", 0.2389, 0.6559, 0.9527], ["Ca", 0.9096, 0.5383, 0.8895], ["O", 0.5969, 0.2743, 0.3941], ["O", 0.2538, 0.9813, 0.2866], ["O", 0.377, 0.6755, 0.1258], ["Ca", 0.643, 0.0817, 0.4194], ["O", 0.1601, 0.9732, 0.9058], ["Si", 0.6765, 0.6344, 0.1128], ["Ca", 0.0293, 0.7531, 0.611], ["O", 0.4367, 0.3299, 0.995]]}, "structure_after_r2scan": {"lattice_angstrom": [[11.675, -0.065, 0.027], [-0.065, 12.267, -0.173], [0.027, -0.173, 11.412]], "sites_fractional": [["O", 0.198, 0.7488, 0.7129], ["Ca", 0.1216, 0.333, 0.7466], ["O", 0.8355, 0.0323, 0.3867], ["O", 0.9429, 0.3411, 0.6659], ["Ca", 0.7835, 0.4196, 0.089], ["O", 0.9123, 0.2314, 0.4696], ["Si", 0.9889, 0.244, 0.9965], ["Si", 0.872, 0.8113, 0.8104], ["Ca", 0.0524, 0.8735, 0.3142], ["Si", 0.5398, 0.0787, 0.9089], ["O", 0.5387, 0.1449, 0.0392], ["Ca", 0.5298, 0.7695, 0.2369], ["O", 0.0125, 0.2684, 0.1352], ["Ca", 0.0363, 0.0657, 0.8094], ["O", 0.6051, 0.1516, 0.813], ["Si", 0.3572, 0.3412, 0.6646], ["Ca", 0.5713, 0.4779, 0.8695], ["Ca", 0.4576, 0.1228, 0.6681], ["O", 0.8596, 0.8322, 0.4251], ["Si", 0.3678, 0.6886, 0.9953], ["O", 0.4019, 0.851, 0.3757], ["O", 0.563, 0.3123, 0.1899], ["Si", 0.3987, 0.9664, 0.3079], ["O", 0.4641, 0.4089, 0.7198], ["O", 0.792, 0.5984, 0.0212], ["Ca", 0.2761, 0.809, 0.5298], ["O", 0.3385, 0.9856, 0.605], ["O", 0.0727, 0.4796, 0.3679], ["Ca", 0.1558, 0.3617, 0.2335], ["O", 0.4107, 0.6005, 0.5556], ["O", 0.6018, 0.7207, 0.5112], ["Ca", 0.4108, 0.4784, 0.1367], ["O", 0.5748, 0.6211, 0.7175], ["O", 0.1206, 0.8328, 0.1228], ["O", 0.4079, 0.056, 0.8708], ["O", 0.208, 0.4793, 0.0872], ["O", 0.9106, 0.345, 0.9497], ["Ca", 0.9041, 0.7243, 0.1149], ["Si", 0.1882, 0.1005, 0.2423], ["O", 0.925, 0.1243, 0.9724], ["Si", 0.5117, 0.6801, 0.6107], ["Ca", 0.7731, 0.2871, 0.8133], ["Ca", 0.1784, 0.6725, 0.1815], ["O", 0.6618, 0.9081, 0.3189], ["Ca", 0.6359, 0.0016, 0.1358], ["Ca", 0.284, 0.94, 0.059], ["Si", 0.6702, 0.2817, 0.2799], ["O", 0.7098, 0.6648, 0.2264], ["O", 0.254, 0.4261, 0.6344], ["O", 0.9141, 0.8359, 0.9445], ["O", 0.6124, 0.9697, 0.9295], ["Ca", 0.9063, 0.1755, 0.2785], ["O", 0.3781, 0.8105, 0.9463], ["O", 0.0333, 0.6028, 0.0233], ["Ca", 0.2068, 0.0753, 0.5111], ["Ca", 0.9294, 0.9856, 0.5473], ["O", 0.4501, 0.7895, 0.6687], ["O", 0.4334, 0.6024, 0.9129], ["O", 0.6599, 0.3213, 0.978], ["O", 0.8649, 0.898, 0.2028], ["Ca", 0.3043, 0.5876, 0.7474], ["Ca", 0.2937, 0.2033, 0.9436], ["O", 0.7383, 0.8121, 0.7789], ["Ca", 0.5674, 0.782, 0.8639], ["Ca", 0.7265, 0.0097, 0.7534], ["O", 0.3038, 0.2486, 0.7486], ["O", 0.1627, 0.6705, 0.4342], ["O", 0.1346, 0.4906, 0.8515], ["O", 0.3352, 0.4173, 0.3041], ["Si", 0.149, 0.5411, 0.9812], ["O", 0.0647, 0.1557, 0.6263], ["Si", 0.0421, 0.6079, 0.3935], ["O", 0.6102, 0.7401, 0.0479], ["Ca", 0.5658, 0.4303, 0.5438], ["Ca", 0.5294, 0.8957, 0.5213], ["O", 0.7051, 0.1573, 0.2408], ["Si", 0.5498, 0.2796, 0.0477], ["Si", 0.8014, 0.9126, 0.3308], ["O", 0.2428, 0.1203, 0.1154], ["O", 0.7287, 0.5087, 0.5106], ["Ca", 0.7586, 0.6068, 0.6761], ["O", 0.7849, 0.3558, 0.2726], ["Ca", 0.9969, 0.9729, 0.0638], ["Ca", 0.2682, 0.5073, 0.4582], ["O", 0.9328, 0.9051, 0.727], ["Ca", 0.1032, 0.778, 0.8983], ["O", 0.4066, 0.278, 0.5471], ["Ca", 0.8845, 0.4182, 0.468], ["O", 0.619, 0.0302, 0.6013], ["O", 0.9464, 0.6133, 0.4975], ["O", 0.0577, 0.054, 0.2436], ["O", 0.5964, 0.5216, 0.0856], ["Ca", 0.7628, 0.6639, 0.4108], ["O", 0.4516, 0.9405, 0.1782], ["O", 0.9278, 0.6928, 0.769], ["Ca", 0.313, 0.9033, 0.7781], ["O", 0.2104, 0.1991, 0.3369], ["O", 0.1016, 0.9122, 0.5038], ["O", 0.1028, 0.2328, 0.9109], ["O", 0.7512, 0.4662, 0.7921], ["Si", 0.9416, 0.2191, 0.6066], ["O", 0.4623, 0.0667, 0.3764], ["O", 0.8531, 0.1395, 0.6792], ["Ca", 0.4092, 0.2544, 0.3512], ["O", 0.0025, 0.6729, 0.2788], ["O", 0.2312, 0.6539, 0.9657], ["Ca", 0.9167, 0.5233, 0.8734], ["O", 0.609, 0.2843, 0.4077], ["O", 0.2589, 0.9927, 0.2966], ["O", 0.3759, 0.6753, 0.1369], ["Ca", 0.6581, 0.1011, 0.4324], ["O", 0.1566, 0.9568, 0.9012], ["Si", 0.6734, 0.6315, 0.0913], ["Ca", 0.0352, 0.7546, 0.6095], ["O", 0.4309, 0.3308, 0.0076]]}, "run_times": ["r²SCAN and HSE06 on the channel's crystal in our DFT code (8 atoms): 28 s on 16 vCPUs (AMD EPYC).", "melt and quench of the insulator on the channel with PET-MAD, 10 runs (254 atoms): 796 to 2,909 s each on 16 vCPUs (AMD EPYC, Intel Xeon).", "r²SCAN relaxation of the stack in our DFT code, 10 runs (254 atoms): 269 to 542 s each on 16 vCPUs (AMD EPYC, Intel Xeon).", "melt, quench and vibrations of the glass with PET-MAD, on its energy's gradient, 6 runs (115 atoms): 4,352 to 6,070 s each on 4 vCPUs (AMD EPYC).", "r²SCAN relaxation of the glass in our DFT code, 6 runs (115 atoms): 104 to 885 s each on 16 vCPUs (AMD EPYC, Intel Xeon).", "levels of the glass in our DFT code, once with HSE06 and twice with dielectric-dependent PBE0, 6 runs (115 atoms): 193 to 770 s each on 16 vCPUs (AMD EPYC, Intel Xeon)."]}